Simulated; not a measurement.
{"material": "amorphous Zr₇₃La₂₁Ti₆ oxide", "nominal_atomic_percent": {"La": 7.25, "O": 65.46, "Ti": 2.07, "Zr": 25.22}, "how_its_cells_were_made": "The learned potential PET-MAD-S 1.6 cooled 6 melts of about 100 atoms (starting temperature 3800 to 4100 K) at 84 to 260 K/ps, with its pressure corrected to DFT's, to 45% of their starting temperature, and then to 300 K in a few ps. VASP, in r²SCAN+rVV10 without spin, then relaxed each glass's atoms and volume at 0 K. Springs kept the hot anions from pairing. So fast a quench leaves more disorder than a real glass has, and the composition may really crystallise or unmix.", "cell": "Number 6 of 6. One cell's values scatter about the glass's.", "atoms_in_the_cell": {"La": 8, "O": 66, "Ti": 1, "Zr": 26}, "structure": {"method": "A learned potential's quench, last relaxed in r²SCAN+rVV10 by our DFT code.", "cubic_cell_side_angstrom": 11.035, "positions_angstrom": {"La": [[6.93, 6.34, 10.5], [3.23, 10.5, 5.49], [4.72, 8.44, 7.98], [8.83, 8.8, 1.89], [4.87, 3.55, 0.75], [8.44, 10.95, 6.24], [5.93, 10.66, 10.55], [9.48, 2.58, 4.39]], "O": [[5.39, 1.2, 1.47], [8.13, 6.47, 8.28], [8.14, 7.14, 3.72], [10.52, 7.33, 7.38], [7.65, 9.8, 3.89], [6.84, 1.39, 7.25], [2.03, 8.94, 6.97], [9.83, 1.84, 6.63], [8.3, 8.45, 6.21], [3.08, 6.79, 8.38], [7.53, 10.65, 1.24], [9.1, 5.54, 5.99], [10.19, 0.25, 4.53], [7.32, 1.3, 4.75], [1.27, 8.49, 9.7], [10.13, 0.22, 1.51], [1.4, 5.97, 10.44], [0.92, 5.24, 7.8], [1.98, 9.35, 3.53], [5.1, 1.72, 9.58], [5.61, 4.58, 2.87], [0.72, 3.3, 5.25], [3.89, 3.45, 4.86], [4.25, 1.09, 6.81], [2.44, 5.17, 3.26], [7.76, 1.22, 10.19], [6.18, 6.24, 5.12], [9.97, 10.01, 7.95], [6.65, 8.06, 1.2], [2.18, 0.9, 4.04], [1.57, 0.68, 7.35], [9.18, 8.15, 10.37], [4.6, 7.33, 3.44], [2.58, 3.2, 7.86], [5.22, 9.73, 3.04], [9.87, 5.55, 10.2], [4.75, 6.04, 0.71], [8.25, 3.92, 7.96], [9.41, 4.5, 3.14], [6.93, 9.25, 8.73], [9.7, 2.63, 0.39], [3.57, 4.65, 9.77], [10.86, 3.29, 8.76], [3.94, 10.1, 0.91], [10.47, 8.63, 3.62], [7.92, 5.33, 1.33], [3.18, 10.46, 9.25], [3.12, 2.51, 2.05], [0.39, 2.18, 2.72], [5.57, 3.74, 7.23], [10.8, 6.45, 1.67], [6.49, 4.06, 10.2], [0.39, 8.88, 1.2], [4.66, 8.2, 10.31], [0.79, 3.83, 0.59], [4.88, 0.97, 4.12], [5.58, 6.17, 7.96], [0.72, 6.9, 4.93], [5.31, 9.2, 5.86], [7.18, 3.85, 5.07], [1.79, 0.25, 1.5], [2.21, 2.18, 10.27], [2.63, 7.76, 1.14], [7.94, 1.96, 2.33], [0.69, 0.03, 10.17], [3.27, 5.95, 6.02]], "Ti": [[8.64, 1.18, 0.88]], "Zr": [[3.3, 6.63, 10.47], [6.66, 0.39, 3.07], [4.21, 5.39, 4.18], [2.05, 3.15, 3.7], [2.06, 9.77, 0.13], [3.69, 0.6, 2.39], [0.58, 2.46, 7.05], [6.99, 2.57, 8.91], [1.52, 6.93, 6.83], [1.49, 4.07, 9.69], [3.37, 1.37, 8.64], [4.72, 8.21, 1.61], [9.85, 5.2, 8.14], [7.07, 5.24, 6.76], [6.27, 8.33, 4.4], [0.45, 10.85, 3.19], [0.63, 1.77, 0.62], [8.71, 8.43, 8.36], [7.45, 5.19, 3.42], [11.0, 7.33, 10.84], [9.86, 4.59, 1.16], [3.92, 4.91, 7.68], [1.14, 7.61, 2.93], [0.87, 10.09, 8.38], [9.66, 7.33, 5.22], [5.68, 2.21, 5.68]]}}, "density": {"method": "The volume that VASP's r²SCAN+rVV10 gave after the learned potential's quench.", "known_error": "It was 4% from the measured density (root mean square) in 45 oxide glasses and dense films.", "g_per_cm3": 5.67}, "thermal_conductivity": {"method": "Calculated by the harmonic theory of Allen and Feldman, in r²SCAN+rVV10 without spin, by our plane-wave PAW DFT code. That relaxed the cell's atoms again at its volume, to 0.003 eV/Å, and found its force constants by perturbation theory, at 500 eV and Γ. They were interpolated to 4×4×4 wavevectors, with the long-ranged forces of the Born charges. A mode's diffusivity sums its couplings to the others by the heat flux, and we gave that sum's delta function a Gaussian's standard deviation of 1.1 meV, which is four spacings of the lower half of the modes. The modes have Bose–Einstein statistics, and the structure is frozen at every temperature. Anharmonicity, the long free paths of sound waves, any electrons' heat and a film's interfaces are left out.", "known_error": "It usually reads low, and it failed its check on films. For about 55 bulk oxide glasses at room temperature, it gave a median 0.8 of the measured value, and 0.65 to 1.1 for eight in ten. About a quarter of those were measured as diffusivities, which we multiplied by our own heat capacities. For 19 oxide and nitride films the median was 0.8 too, but that range was 0.5 to 1.6, and it predicted the changes between one laboratory's films no better than assuming none. In–Zn and In–Ga–Zn oxides read 0.45 to 0.75, and no oxide of Hf or Zr could be checked. Other temperatures are nearly unchecked, and the cold values can be much lower still, as Si₃N₄'s was at 100 K.", "at_300_k_w_per_m_k": 0.892, "along_x_y_and_z_at_300_k_w_per_m_k": [0.928, 0.882, 0.866], "by_temperature_w_per_m_k": {"100 K": 0.439, "150 K": 0.618, "200 K": 0.745, "250 K": 0.832, "300 K": 0.892, "400 K": 0.964, "500 K": 1.0, "600 K": 1.03}}, "dielectric_response": {"method": "Perturbation theory in r²SCAN+rVV10 by our DFT code, on a shifted 2×2×2 mesh, with the ions' part from the harmonic modes at Γ. One soft mode can dominate that part in a cell.", "known_error": "These weren't themselves checked against measurements. In 356 oxide cells both constants were a median 2% above those of a method in VASP, whose static constant erred by about 25% against measured oxides. That one was 1.6 to 1.8 times too high for five of nine films with much La or Zr, and only 0.4 to 0.6 of the four highest measured constants, those of Nb₂O₅, SrTa₂O₆, LaLuO₃ and a bismuth borate.", "electronic_dielectric_constant": 4.59, "static_dielectric_constant": 24.5, "mean_born_charges_e": {"La": 4.34, "O": -2.59, "Ti": 4.63, "Zr": 5.05}}, "notes_on_the_results": {"remarks": ["1 of the 6 melts showed Bragg peaks at first, and ended amorphous only when cooled again, faster."]}, "run_times": ["r²SCAN+rVV10 relaxation, perturbation theory with a field and Allen–Feldman sums in our DFT code (101 atoms): 553 s on 16 vCPUs (AMD EPYC)."]}